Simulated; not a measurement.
{"step": "SiCl4* → SiCl3* + Cl*", "face": "IrSi(011)", "about": "Part of a network of reactions for the thermal atomic layer deposition of IrSi on itself. The slab was cut from the crystal at rev-vdW-DF2's lattice (a = 5.556, b = 3.295, c = 6.265 Å), and is 7.4 Å thick, with its lowest 50% of atoms held and Si outermost. In rev-vdW-DF2 it had the lowest surface energy, by only 1 to 3%, of 38 endings of 9 low-index faces that aren't polar, each in its smallest cell, at chemical potentials midway between those of the film's equilibria with its two neighbouring solids. In rev-vdW-DF2's tests of this slab with Cl, CO and an adatom, a finer k-mesh than the energies' moved an energy of adsorption by up to 0.03 eV (1.6%), and more held layers by 0.07 eV (4.1%), where the percentages are of those energies' mean size.", "method": "Plane-wave PAW DFT in our DFT code. rev-vdW-DF2 made the structures and vibrations, from starts that learned potentials proposed, and r²SCAN+rVV10, optB88-vdW and RPBE are single points on those structures. optB88-vdW is close kin to rev-vdW-DF2, so their agreement shows little, and RPBE has no dispersion, so it binds large fragments too weakly. A star marks what is adsorbed. Each fragment is alone in its cell on a clean face, where a film that grows is crowded and rough. Energies are electronic, with no zero-point energy unless they say so. The slab is Ir48Si48, with its lowest 48 atoms held, in a cell of 1.57 nm² by 25 Å, with a dipole correction. Its k-mesh is 2×2 shifted for structures and 2×2 shifted for energies, which are extrapolated from a Gaussian smearing of 0.2 eV. Each energy had a search for lower electronic states. rev-vdW-DF2's also tested for a magnet, and the other methods have spin only where it found one. Wavenumbers are with the slab held still, so by the reduced mass the stretch of a bond to one of its atoms is too low, by up to about half where that atom is much the lighter. Reactants and products are each at their lowest found, and apart, from runs that aren't among those timed here. For a metal complex that any cycle doses, a whole silane, H2, O2, O3 and N2O, that is only among the forms in which it lands from the gas. Free molecules and solids were relaxed in rev-vdW-DF2 too, in cells and meshes of their own, and each method has one cutoff for them and the slab. Atoms count as bonded within 1.22 times the sum of their covalent radii plus 0.1 Å, and hollows of different stacking aren't told apart.", "search": "The learned potential PET-MAD began 18 scans and 40 guesses with the bonds half made, and refined the lowest, which it also tried at 24 other places. Another learned potential climbed from 32 copies of the lowest tops. DFT tried 3 of the lowest paths, and a lower one may exist. Moves between sites and conformers are taken to be faster than the step. One calculator jumped between all these structures, which is the likely cause of any warning on its trajectory's energy.", "known_errors": ["Against 15 barriers of small molecules on Ru, Rh, Ir and NiAl, derived from measurements (three are those of functionals that match molecular beams, one of them RPBE), the mean absolute error was 0.41 eV (46% of the mean size) in rev-vdW-DF2, 0.50 (55%) in r²SCAN+rVV10, 0.35 (39%) in optB88-vdW and 0.16 (18%) in RPBE. On average rev-vdW-DF2 put the 7 from the gas 0.56 eV (77%) too low, the 5 splittings on the surface 0.29 eV (31%) too low and the 3 recombinations 0.28 eV (22%) too high. In rev-vdW-DF2, 29 differences between them of over 0.2 eV (0.87 on average) were 58% off, and 86% had the right sign. So rev-vdW-DF2 missed our pass mark (0.2 eV and 25%, with differences under 50% off and 85% right in sign). RPBE met it. Trends between faces are barely tested. No measured case had a halogen, a precursor or a large ligand, or was on Mo or a silicide.", "A random 162 steps were searched again on PET-MAD alone, about three times as hard and from another seed. In rev-vdW-DF2 its top was over 0.1 eV lower (about 14% of a typical barrier) in 24, and that much higher in 11. Only 10 of the lower ones were converged saddles that lead to the products, and those were at most 0.5 eV lower.", "As a test of the program alone, VASP made r²SCAN+rVV10 single points on the same structures for 1099 steps of smaller fragments without spin. Its barriers differed from our DFT code's by a mean 0.004 eV (0.6% of their mean size), and by at most 0.03."], "outcome": "The top is a saddle that was converged on DFT's forces, with a negative curvature along its mode. DFT relaxations from its two sides gave the structures before and after it. Those could stop at 0.05 eV/Å, so either may be a shelf and no true minimum.", "top_above_the_reactants_eV": {"rev-vdW-DF2": 0.79, "r²SCAN+rVV10": 0.81, "optB88-vdW": 0.88, "RPBE": 1.1, "range": "0.31 eV, 35% of their mean size (0.09 eV without RPBE)"}, "top_above_the_free_molecule_eV": {"rev-vdW-DF2": 0.35, "r²SCAN+rVV10": 0.29, "optB88-vdW": 0.33, "RPBE": 1.38, "range": "1.09 eV, 186% of their mean size (0.06 eV without RPBE)", "signs": "agree"}, "reaction_energy_eV": {"rev-vdW-DF2": -1.71, "r²SCAN+rVV10": -1.91, "optB88-vdW": -1.57, "RPBE": -1.31, "range": "0.60 eV, 37% of their mean size (0.34 eV without RPBE)", "signs": "agree"}, "rates": {"about": "By transition-state theory, at kT/h over the highest in free energy of the top and the two sides, with no tunnelling, diffusion or count of equivalent paths. Where two fragments meet, a constant is per site, and is to be multiplied by both coverages. The adsorbate's atoms vibrate harmonically on a rigid slab, with imaginary modes and those under 50 cm⁻¹ raised to that, which understates the entropy of what is loosely bound.", "°C": [200, 300, 400], "forward": {"rev-vdW-DF2_zero_point_change_to_the_top_eV": -0.03, "rev-vdW-DF2_prefactor_over_the_top_at_300_°C_per_s": "2.1e+12", "log10_rate_constant_per_s": {"rev-vdW-DF2": [4.2, 5.7, 6.7], "r²SCAN+rVV10": [3.9, 5.4, 6.5], "optB88-vdW": [3.2, 4.8, 6.0], "RPBE": [0.8, 2.9, 4.3], "range": [3.4, 2.8, 2.4], "range_without_RPBE": [1.0, 0.9, 0.7]}}, "backward": {"rev-vdW-DF2_zero_point_change_to_the_top_eV": -0.01, "rev-vdW-DF2_prefactor_over_the_top_at_300_°C_per_s": "5.5e+12", "log10_rate_constant_per_s": {"rev-vdW-DF2": [-13.8, -9.1, -5.9], "r²SCAN+rVV10": [-16.2, -11.1, -7.6], "optB88-vdW": [-13.3, -8.8, -5.5], "RPBE": [-12.8, -8.4, -5.2], "range": [3.4, 2.7, 2.4], "range_without_RPBE": [2.9, 2.3, 2.1]}}, "from_the_gas": {"about": "Of an ideal gas that is trapped at every collision, and then either leaves or takes this step, on 15 sites a nm².", "collisions_per_site_and_s_at_10_Pa": [6200.0, 5600.0, 5200.0], "log10_chance_per_collision": {"rev-vdW-DF2": [-7.4, -6.6, -6.0], "r²SCAN+rVV10": [-6.8, -6.1, -5.5], "optB88-vdW": [-7.3, -6.4, -5.8], "RPBE": [-18.4, -15.6, -13.7], "range": [11.6, 9.5, 8.2], "range_without_RPBE": [0.6, 0.5, 0.5]}}}, "in_rev-vdW-DF2": {"apart": {"SiCl4*": "no bond to the slab", "Cl*": "Cl to 1 Si", "SiCl3*": "Si to 1 Ir; Cl to 1 Si"}, "along_the_path": {"before": {"eV_against_the_top_on_the_structures_mesh": -0.78, "parting_Si2–Cl4_Å": 2.04, "bonded": "no bond to the slab"}, "top": {"eV_against_the_top_on_the_structures_mesh": 0.0, "parting_Si2–Cl4_Å": 2.16, "bonded": "Cl to 1 Si (×2)"}, "after": {"eV_against_the_top_on_the_structures_mesh": -2.25, "parting_Si2–Cl4_Å": 3.58, "bonded": "Si to 1 Ir; Cl to 1 Si (×2)"}}, "at_the_top": {"bonds_to_the_slab_Å": {"Cl4–Si(s)": [2.49], "Cl5–Si(s)": [2.5]}, "own_bonds_Å": {"Cl1–Si2": 2.05, "Si2–Cl3": 2.09, "Si2–Cl4": 2.16, "Si2–Cl5": 2.15}, "bader_charge_e": -0.24, "bader_charges_e": {"Cl1": -0.71, "Si2": 2.54, "Cl3": -0.7, "Cl4": -0.69, "Cl5": -0.69}, "work_function_eV": {"clean": 4.95, "with_it": 4.89}, "largest_move_of_a_slab_atom_Å": 0.17, "wavenumbers_cm-1": "131i 14 37 44 53 69 111 128 185 218 223 275 445 458 543", "structure_Å": "Cl1 0.00 0.00 2.54; Si2 1.15 -1.69 2.72; Cl3 1.22 -1.84 4.80; Cl4 0.40 -3.69 2.47; Cl5 3.28 -1.46 2.50; Si(s) 0.69 -3.91 0.01; Si(s) 3.26 -1.31 0.01"}}, "notes": ["SiCl4* is taken as it lands from the gas, with no full bond from its Si to the slab. A form with one may be much lower, and may be the one in which it lands on another face.", "In RPBE the reactant lies above the free molecule at this structure, so that method's rates here mean little."], "run_times": ["a search for a fragment's poses with the learned potential PET-MAD (101 atoms): 431 s on 16 vCPUs (AMD EPYC).", "a search for a step's saddles with the learned potential PET-MAD (101 atoms): 592 s on 16 vCPUs (AMD EPYC).", "rev-vdW-DF2 search for a saddle and its ends in our DFT code, with the learned potential PET-MAD choosing the steps, 2 runs (101 atoms): 739 to 1,101 s each on 16 vCPUs (AMD EPYC, Intel Xeon).", "rev-vdW-DF2 relaxation of a slab in our DFT code (96 atoms): 55 s on 16 vCPUs (AMD EPYC).", "rev-vdW-DF2 single point on a slab in our DFT code, with a search for lower electronic states, 3 runs (96 to 101 atoms): 29 to 417 s each on 16 vCPUs (AMD EPYC, Intel Xeon).", "r²SCAN+rVV10 single point on a slab in our DFT code, with a search for lower electronic states, 2 runs (96 to 101 atoms): 116 to 245 s each on 16 vCPUs (AMD EPYC).", "optB88-vdW single point on a slab in our DFT code, with a search for lower electronic states, 2 runs (96 to 101 atoms): 31 to 34 s each on 16 vCPUs (AMD EPYC).", "RPBE single point on a slab in our DFT code, with a search for lower electronic states, 2 runs (96 to 101 atoms): 21 to 34 s each on 16 vCPUs (AMD EPYC, Intel Xeon).", "searches for saddles and their ends with a learned potential, and not DFT (101 atoms): 6 s on one shared H100.", "rev-vdW-DF2 force constants of an adsorbate by finite differences in our DFT code (101 atoms): 994 s on 16 vCPUs (Intel Xeon)."]}